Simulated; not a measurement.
{"formula": "Mg6CuSi", "space_group": "Amm2", "property": "electric field gradients and quadrupole couplings", "method": {"name": "r²SCAN", "program": "dft", "known_error": "In our tests on 74 crystals, 83 quadrupole couplings of various elements lay typically 10% from the measured ones, and within 25% four times in five, though small ones can be far off."}, "notes": ["The gradients are for atoms at rest. Vzz is the tensor's principal value of largest size. A coupling is the size of eQVzz/h, for the isotope's tabulated quadrupole moment Q (Stone, IAEA, INDC(NDS)-0833, 2021). A site's number counts its element's sites in the structure's order."], "caution": "Some of these results are doubtful; see the notes after them.", "values": {"sites": {"Mg1": {"Vzz_1e21_V_per_m2": 0.45, "asymmetry": 0.14, "isotope": "25Mg", "quadrupole_coupling_size_MHz": 2.18, "highest_NQR_line_MHz": 0.65}, "Mg2": {"Vzz_1e21_V_per_m2": 1.08, "asymmetry": 0.39, "isotope": "25Mg", "quadrupole_coupling_size_MHz": 5.2, "highest_NQR_line_MHz": 1.52}, "Mg3": {"Vzz_1e21_V_per_m2": 0.49, "asymmetry": 0.64, "isotope": "25Mg", "quadrupole_coupling_size_MHz": 2.34, "highest_NQR_line_MHz": 0.658}, "Mg4": {"Vzz_1e21_V_per_m2": 0.93, "asymmetry": 0.45, "isotope": "25Mg", "quadrupole_coupling_size_MHz": 4.48, "highest_NQR_line_MHz": 1.29}, "Cu": {"Vzz_1e21_V_per_m2": 1.06, "asymmetry": 0.1, "Vzz_axis": "along c", "isotope": "63Cu", "quadrupole_coupling_size_MHz": 5.63, "highest_NQR_line_MHz": 2.82}, "Si": {"Vzz_1e21_V_per_m2": -2.8, "asymmetry": 0.78}}}, "structure": {"cell": {"a": 4.234, "b": 7.757, "c": 9.508}, "sites": [["Mg", "2a", 0, 0, 0], ["Mg", "2b", 0.5, 0, 0.2271], ["Mg", "4d", 0, 0.2081, 0.7303], ["Mg", "4e", 0.5, 0.1999, 0.4927], ["Cu", "2a", 0, 0, 0.4096], ["Si", "2b", 0.5, 0, 0.8036]], "relaxed_in": "r²SCAN", "starting_structure": "a calculated one from the Alexandria database"}, "ground_state": {"method": "r²SCAN", "program": "dft", "energy_above_hull_meV_per_atom": 124, "magnetic_order": "none"}, "notes_on_the_results": {"notes": ["At Cu, a coarser mesh of k-points changes the gradient by 6%.", "By Löwdin's projections, Cu's d orbitals hold 9.87 electrons, and dxy + dx²−y² − (dxz + dyz)/2 − dz² is −0.01, with z along the axis of Vzz. These counts move charge from anions to cations, so they compare only between sites with like neighbours, and to about 0.03 electron. A positive imbalance makes Vzz more positive, but uneven p orbitals, which aren't counted, often outweigh it.", "At Mg1, Mg2, Mg3, Mg4 and Si, a coarser mesh of k-points may change the gradient by up to a quarter, or by 0.04 × 10²¹ V/m² where it is small."]}, "run_times": {"this_property": ["r²SCAN single point with electric field gradients, 2 runs (8 atoms): 21 s (2,744 k-points) and 22 s (1,152 k-points) on 16 vCPUs.", "r²SCAN single point (8 atoms, 576 k-points): 57 s on 4 vCPUs (Intel Xeon).", "Together these used 15 vCPU-minutes."]}}